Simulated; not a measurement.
{"formula": "BaSrAl4O8", "space_group": "Imm2", "property": "phonon spectrum", "method": {"name": "harmonic phonons by finite displacements in r²SCAN", "program": "The DFT code for the forces and phonopy 4.13 for the interpolation, with our own scripts for the force constants and sums", "known_error": "In our tests of r²SCAN on insulators without moments, the highest optical frequency at Γ, without any longitudinal shift, was typically 1.3% from the measured one (91 crystals) and the entropy at 298 K 1.2% (62), with nine in ten within about 6 and 4%, but one soft polar mode was 30% too low."}, "notes": ["The force constants are from frozen waves at 5 distinct wavevectors, on a superlattice that is at least 10 Å across.", "The LO–TO splitting is from Born charges and ε∞ found by perturbation theory with r²SCAN.", "The optical frequencies at Γ are without the shift of the longitudinal modes.", "The sums over the modes are given whether or not the crystal survives to each temperature, and leave out anharmonicity and thermal expansion.", "An instability between the calculated wavevectors could be missed, as could a weak one to a uniform strain.", "The Debye temperature is that of a Debye spectrum with the same mean frequency, and can lie far from the usual one, which rests on the sound waves.", "The dispersion's lines are in the reciprocal axes of the conventional cell, and run from Γ up to the wave that doubles the primitive cell. A point with * is interpolated, which is least sure for the lowest branches, and can make a real mode imaginary. At ζ = 0 the longitudinal modes have their shift for that direction.", "Wavevectors q are in the reciprocal axes of the conventional cell. After ≡ comes the shortest equivalent one.", "The remaining notes are on the crystal's structure and ground state.", "The gap in r²SCAN is typically 20 to 30% too narrow, by our tests."], "structure": {"cell": {"a": 8.35, "b": 9.113, "c": 5.086}, "sites": [["Ba", "2a", 0, 0, 0], ["Sr", "2b", 0, 0.5, 0.45], ["Al", "8e", 0.203, 0.3329, 0.9679], ["O", "4c", 0.2134, 0, 0.5761], ["O", "4d", 0, 0.3289, 0.052], ["O", "8e", 0.217, 0.3227, 0.623]], "relaxed_in": "r²SCAN", "starting_structure": "a calculated one, made by putting other elements into a structure from the Materials Project or the Crystallography Open Database and relaxing it with the learned potential PET-OMat"}, "values": {"has_imaginary_modes": false, "highest_frequency_cm-1": 961, "optical_frequencies_at_gamma_cm-1": [74, 95, 103, 135, 137, 153, 192, 195, 215, 217, 246, 250, 254, 278, 309, 331, 352, 359, 366, 376, 440, 443, 449, 478, 532, 564, 614, 616, 658, 660, 675, 787, 797, 807, 808, 811, 812, 900, 911], "highest_longitudinal_frequency_at_gamma_cm-1": 961, "frequencies_at_zone_boundary_cm-1": {"q = (0, 1/2, 1/2)": [57, 78, 87, 102, 113, 119, 135, 139, 148, 150, 179, 209, 224, 240, 260, 271, 288, 305, 314, 353, 355, 370, 391, 394, 418, 440, 473, 522, 554, 634, 653, 673, 681, 712, 787, 793, 809, 817, 853, 861, 895, 914], "q = (0, 0, 1) ≡ (0, 1, 0)": [59, 65, 87, 91, 101, 114, 123, 143, 162, 169, 189, 190, 203, 237, 256, 266, 267, 339, 341, 358, 365, 383, 389, 427, 434, 441, 466, 507, 563, 590, 644, 652, 701, 711, 770, 792, 807, 809, 840, 875, 880, 931], "q = (1/2, 1/2, 0)": [59, 79, 89, 95, 111, 127, 130, 142, 145, 158, 175, 198, 206, 236, 244, 264, 305, 321, 329, 332, 370, 399, 402, 427, 428, 448, 501, 510, 567, 593, 653, 654, 675, 685, 789, 804, 808, 810, 815, 849, 908, 942], "q = (1/2, 0, 1/2)": [64, 76, 81, 95, 103, 112, 120, 143, 169, 169, 193, 209, 215, 215, 227, 275, 293, 300, 328, 333, 371, 374, 395, 408, 418, 441, 478, 504, 579, 617, 644, 646, 710, 722, 787, 788, 812, 818, 838, 859, 897, 923]}, "dispersion_cm-1": {"(ζ, 0, 0)": {"ζ = 0": [0, 0, 0, 74, 95, 116, 137, 153, 169, 192, 195, 217, 226, 246, 250, 254, 278, 315, 331, 352, 359, 367, 376, 443, 449, 478, 480, 532, 564, 614, 641, 658, 660, 681, 787, 797, 807, 808, 811, 834, 911, 961], "ζ = 1/2*": [54, 58, 73, 103, 104, 108, 123, 137, 162, 162, 178, 192, 221, 221, 265, 271, 311, 311, 324, 349, 353, 395, 398, 415, 437, 464, 497, 503, 578, 582, 650, 655, 679, 692, 779, 795, 806, 810, 822, 855, 901, 947], "ζ = 1": [59, 65, 87, 91, 101, 114, 123, 143, 162, 169, 189, 190, 203, 237, 256, 266, 267, 339, 341, 358, 365, 383, 389, 427, 434, 441, 466, 507, 563, 590, 644, 652, 701, 711, 770, 792, 807, 809, 840, 875, 880, 931]}, "(0, ζ, 0)": {"ζ = 0": [0, 0, 0, 74, 103, 103, 135, 137, 176, 195, 215, 215, 217, 246, 250, 258, 278, 309, 331, 352, 363, 366, 376, 440, 443, 478, 481, 532, 564, 614, 616, 660, 675, 677, 797, 801, 808, 811, 812, 900, 901, 911], "ζ = 1/2*": [54, 61, 87, 94, 104, 120, 123, 124, 159, 188, 198, 205, 210, 227, 253, 266, 284, 306, 332, 355, 365, 379, 403, 435, 436, 440, 478, 521, 560, 603, 629, 665, 682, 693, 786, 801, 809, 809, 821, 886, 891, 926], "ζ = 1": [59, 65, 87, 91, 101, 114, 123, 143, 162, 169, 189, 190, 203, 237, 256, 266, 267, 339, 341, 358, 365, 383, 389, 427, 434, 441, 466, 507, 563, 590, 644, 652, 701, 711, 770, 792, 807, 809, 840, 875, 880, 931]}, "(0, 0, ζ)": {"ζ = 0": [0, 0, 0, 84, 95, 103, 135, 153, 164, 192, 207, 215, 217, 248, 250, 254, 278, 309, 331, 355, 359, 366, 383, 440, 449, 452, 490, 532, 564, 616, 627, 658, 675, 693, 787, 797, 807, 808, 812, 900, 900, 911], "ζ = 1/2*": [59, 80, 81, 109, 110, 113, 128, 146, 165, 170, 190, 193, 194, 240, 245, 247, 291, 315, 332, 355, 355, 370, 392, 401, 402, 452, 489, 508, 562, 615, 650, 657, 694, 738, 784, 789, 809, 817, 841, 866, 894, 915], "ζ = 1": [59, 65, 87, 91, 101, 114, 123, 143, 162, 169, 189, 190, 203, 237, 256, 266, 267, 339, 341, 358, 365, 383, 389, 427, 434, 441, 466, 507, 563, 590, 644, 652, 701, 711, 770, 792, 807, 809, 840, 875, 880, 931]}}, "density_of_states": {"bin_width_cm-1": 50, "percent_of_modes": [0, 9, 10, 7, 8, 5, 7, 7, 7, 3, 3, 3, 4, 5, 2, 5, 7, 4, 3, 0]}, "mean_frequency_cm-1": 423, "mean_frequency_by_element_cm-1": {"Ba": 86, "Sr": 139, "Al": 491, "O": 466}, "debye_temperature_of_the_mean_frequency_K": 811, "widest_gap_cm-1": 23, "branch_groups": [{"branches": 34, "range_cm-1": [0, 747], "kinetic_energy_percent": {"O": 53, "Al": 29}}, {"branches": 8, "range_cm-1": [770, 961], "kinetic_energy_percent": {"O": 74, "Al": 26}}], "zero_point_energy_meV_per_atom": 78.6, "vibrational_free_energy_meV_per_atom": {"50 K": 78, "100 K": 77, "200 K": 68, "298 K": 52, "600 K": -29, "1000 K": -189}, "vibrational_entropy_J_per_K_mol_atoms": {"50 K": 1.5, "100 K": 5.0, "200 K": 12.1, "298 K": 18.3, "600 K": 32.4, "1000 K": 44.3}, "isochoric_heat_capacity_J_per_K_mol_atoms": {"50 K": 3.1, "100 K": 7.4, "200 K": 13.5, "298 K": 17.4, "600 K": 22.3, "1000 K": 23.9}, "isochoric_specific_heat_at_298_K_J_per_g_K": 0.53, "mean_on_site_force_constant_N_per_m": {"Ba": 76, "Sr": 121, "Al": 474, "O": 269}, "rms_displacement_along_one_axis_at_298_K_Å": {"Ba": 0.099, "Sr": 0.082, "Al": 0.07, "O": 0.093}, "rms_displacement_along_one_axis_at_0_K_Å": {"Ba": 0.04, "Sr": 0.04, "Al": 0.043, "O": 0.059}, "rms_displacement_by_axis_at_298_K_Å": {"Ba": {"a": 0.089, "b": 0.088, "c": 0.119}, "Sr": {"a": 0.082, "b": 0.08, "c": 0.083}, "Al": {"a": 0.073, "b": 0.068, "c": 0.071}, "O": {"a": 0.097, "b": 0.09, "c": 0.093}}}, "ground_state": {"method": "r²SCAN", "program": "dft", "energy_above_hull_meV_per_atom": 0, "magnetic_order": "none"}, "notes_on_the_results": {"notes": ["The zone's boundary is listed only where a wave doubles the cell. The softest mode there has 78% of its kinetic energy on Ba and 12% on O, and moves the atoms mostly along c. Ba moves furthest."]}, "run_times": {"this_property": ["r²SCAN single point, 25 runs (14 atoms, 64 k-points): 15 to 23 s each on 4 vCPUs (AMD EPYC), summing to 6.9 min.", "r²SCAN single point, 80 runs (28 atoms, 32 k-points): 7 to 16 s each on 16 vCPUs, summing to 13 min.", "r²SCAN DFPT permittivity and Born charges with their ground state (14 atoms, 45 k-points, further k-points of its own for the field's response): 11 s on 16 vCPUs (AMD EPYC).", "phonopy, phonon spectrum and thermal properties from given force constants (14 atoms): 5 s on 4 vCPUs (AMD EPYC).", "phonopy, phonon density of states from given force constants (14 atoms): 3 s on 4 vCPUs (AMD EPYC).", "phonopy, phonon dispersion from given force constants (14 atoms): 2 s on 4 vCPUs (AMD EPYC).", "Together these used 4.0 vCPU-hours."]}}